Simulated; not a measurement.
{"material": "amorphous Si₃N₄", "defect": "interstitial Au", "method": "These results are calculated by density functional theory, in the hybrid HSE06 unless a key names another functional. The film is modelled by 6 periodic cells, with no surface, which were chosen from 32 for a low energy, a wide gap and few dangling bonds. First learned NEP potentials quenched them from the melt at about 20 K/ps and a chosen density, with springs against gas molecules, and the learned PET-MAD-S 1.6 annealed those. r²SCAN then aged each by keeping whichever of over 100 local disturbances lowered it, and r²SCAN+rVV10 relaxed it to zero stress. Plain r²SCAN then relaxed its atoms once more. Each site is a random hollow of a cell. The film only relaxes about the defect, and isn't melted or annealed with it, so an impurity that was there during growth may be bonded otherwise. The search can move the defect by a bond or more, and to another place at each charge. Our plane-wave PAW DFT code relaxed each charge at fixed volume and spin, first in r²SCAN (500 eV) from distorted starts and from the neighbouring charges' structures, and then in HSE06 (450 eV) from the best of those, and at some sites also from the bond that two holes make in the cell with nothing added, at Γ. Spin–orbit coupling and zero-point motion are left out. Charged cells have Kumagai and Oba's correction, and vertical levels that of Gake et al., both in our own code, with the film's dielectric constants from perturbation theory in r²SCAN, at Γ in one to three of its cells. A carrier that is trapped away from the defect gets a point charge of its own, even in a neutral cell. Where such a neutral has one pair and no spin, the defect's point charge is shifted by the dipole of the ions' moves. With a distant carrier the correction is rough, and can be off by more than the error stated below.", "known_error": "In our tests, mostly on vacancies, H and main-group guests in oxides and nitrides, a site's thermodynamic level in HSE06 moved by 0.05 eV in VASP at the same structures (root mean square), by 0.2 in a cell four times as large, and by 0.2 with 60% more starts, which moved a mean of six sites by 0.1. Most hardly moved, and a few by 1 eV or more. Those starts moved HSE06's vertical levels by 0.4 eV, and formation energies in both HSE06 and r²SCAN by 0.2, apart from two sites in Si₃N₄. Where we compared them, HSE06's gaps of such cells lay from about 1.5 eV under measured ones (SiO₂ and AlN) to about 1 over (Nb₂O₅), so whether a level near an edge is in a real film's gap isn't settled.", "check_against_measurements": "We found no measured level of an identified defect in an amorphous nitride. In HSE06, eleven vertical levels in amorphous oxides were 0.9 eV from measured absorption, photoemission and detrapping energies (root mean square), which misses our bar of 0.6, though an absorption also has the attraction that these leave out. The error in a change was 1.2 eV, against 2.1 for predicting none. HSE06's thermodynamic levels in two silicate glasses failed against redox potentials in melts: under 80% of pairs were in order, and changes were worse than predicting none. A melt compensates each charge and these cells don't, and the errors follow the defect's charge, by about 1 eV for each unit.", "definitions": "A level is the Fermi level at which two relaxed charges are equal in energy, whatever barrier lies between them. A vertical level keeps the atoms of its first charge, and has no attraction between electron and hole. Each method's edges are its own highest filled and lowest empty levels of the same cell with nothing added. They can be tail states, and they and the film's own traps can lie on the miscoordinated atoms that a fast quench leaves. U is the level at which a charge gains an electron less that at which it loses one. It is given only at sites where every carrier is on or beside the defect, and the spin on the Au changes in both steps with no bond between anions made or broken, so its mean needn't be the difference of the mean levels. A carrier counts as spread if under about half of it lies in a sphere of 15 atoms' volume. So small a cell can't hold a shallow, hydrogen-like state. A state with no unpaired electron is spin-restricted. Each method has its own state of each charge, which is the lowest that it found before any correction, except that one with a spread carrier has to be 0.7 eV lower to count, and one with a carrier trapped elsewhere 0.5 eV. Charges that weren't tried can be lower, as the film itself can trap further carriers. A bond is any contact within 0.45 Å of the covalent radii's sum that no third atom bridges at over 80°. But two cations, or two anions, that have two N or O neighbours in common count as bonded only if they share a filled orbital near the gap. Formation energies have the Fermi level at the method's own valence edge, and exchange atoms with fcc Au. They leave out what the glass itself gained, where undoing the defect shows a gain. If the Au held all the change, its formal valence would be the charge. An atom's spin or share is that in its Voronoi cell. Where a state lists contacts between the film's cations, two that have an N or O neighbour in common appear only if they share a filled orbital near the gap. A real bond can be missing from that list.", "charges_tried": ["+3", "+2", "+1", "0", "−1"], "site": "5 of 6", "place_angstrom": [0.4, 2.73, 7.84], "the_host_cells_atoms_by_number_of_bonds_in_r2scan": {"N": {"3": 62, "4": 2}, "Si": {"4": 46, "5": 2}}, "structure_before_relaxing_made_from_the_r2scan_host": {"lattice_angstrom": [[10.525, -0.231, 0.111], [-0.231, 10.888, -0.115], [0.111, -0.115, 10.634]], "positions_angstrom": {"N1": [6.14, 2.13, 5.63], "N2": [4.15, 8.65, 9.41], "N3": [0.0, 9.87, 6.11], "N4": [9.1, 1.1, 1.69], "N5": [2.66, 4.14, 2.03], "N6": [0.7, 3.73, 5.88], "N7": [0.6, 5.98, 2.21], "N8": [2.1, 9.37, 7.78], "N9": [10.3, 8.04, 4.06], "N10": [5.44, 8.87, 4.57], "N11": [0.12, 5.37, 7.87], "N12": [2.52, 6.54, 8.42], "N13": [10.25, 6.74, 10.46], "N14": [2.95, 8.1, 3.12], "N15": [2.86, 10.4, 5.28], "N16": [4.92, 2.4, 8.09], "N17": [0.61, 7.28, 6.35], "N18": [9.26, -0.08, 9.71], "N19": [9.66, 2.34, 9.97], "N20": [4.09, 3.38, 10.2], "N21": [3.01, 10.22, 1.38], "N22": [3.93, 6.18, 0.25], "N23": [1.98, 7.76, 0.43], "N24": [7.97, 9.68, 3.12], "N25": [8.22, 8.2, 5.68], "N26": [0.35, 0.19, 3.72], "N27": [6.12, 10.61, 1.55], "N28": [1.26, 1.12, 6.49], "N29": [5.15, 4.62, 6.05], "N30": [10.47, 2.83, 3.38], "N31": [7.03, 5.16, 3.85], "N32": [1.1, 1.26, 0.99], "N33": [8.49, 5.02, 9.68], "N34": [3.44, 2.35, 5.84], "N35": [2.41, 1.85, 3.49], "N36": [1.78, 5.57, 4.56], "N37": [8.13, 8.81, 0.47], "N38": [6.83, 9.54, 8.66], "N39": [6.42, 5.4, 0.99], "N40": [5.69, 7.95, 1.97], "N41": [5.95, 7.3, 7.39], "N42": [8.55, 3.98, 1.61], "N43": [3.24, 7.78, 5.89], "N44": [8.38, 3.35, 5.62], "N45": [6.32, 7.19, 10.03], "N46": [8.67, 6.76, 2.26], "N47": [4.72, 10.14, 7.23], "N48": [7.15, 2.58, 10.06], "N49": [4.84, 0.74, 3.73], "N50": [4.03, 1.66, 1.36], "N51": [7.44, 1.88, 3.26], "N52": [3.21, 0.65, 9.47], "N53": [7.64, 5.71, 6.67], "N54": [7.04, 10.66, 5.75], "N55": [5.97, 4.81, 8.76], "N56": [2.23, 3.36, 8.13], "N57": [9.67, 5.49, 4.77], "N58": [7.55, 1.21, 7.78], "N59": [4.93, 3.42, 3.47], "N60": [4.44, 6.27, 3.86], "N61": [1.66, 4.91, 10.36], "N62": [8.75, 7.65, 8.43], "N63": [0.15, 9.09, 1.59], "N64": [9.34, 1.27, 5.51], "Si65": [6.0, 5.54, 7.22], "Si66": [1.6, 10.38, 6.49], "Si67": [8.34, 9.19, 9.41], "Si68": [9.95, 9.41, 3.14], "Si69": [3.11, 4.68, 0.42], "Si70": [2.07, 8.8, 1.75], "Si71": [3.39, 1.04, 4.69], "Si72": [2.76, 0.76, 0.57], "Si73": [5.68, 3.25, 9.38], "Si74": [6.94, 5.61, 9.91], "Si75": [6.44, 10.62, 7.35], "Si76": [1.4, 4.75, 3.05], "Si77": [4.68, 0.23, 2.08], "Si78": [8.56, 3.54, 10.53], "Si79": [7.62, 5.35, 2.2], "Si80": [7.73, 0.42, 2.46], "Si81": [8.31, 1.43, 9.26], "Si82": [0.03, 0.45, 5.46], "Si83": [3.52, 10.02, 8.53], "Si84": [10.05, 1.04, 0.24], "Si85": [0.92, 6.4, 0.55], "Si86": [4.72, 7.88, 3.34], "Si87": [3.43, 2.38, 8.95], "Si88": [5.4, 6.75, 0.8], "Si89": [5.9, 2.08, 3.99], "Si90": [7.67, 7.37, 7.05], "Si91": [4.92, 2.91, 6.47], "Si92": [7.75, 1.63, 6.09], "Si93": [7.14, 9.31, 4.81], "Si94": [3.21, 7.25, 9.87], "Si95": [9.61, 6.15, 8.97], "Si96": [9.91, 2.84, 5.18], "Si97": [3.59, 2.8, 2.58], "Si98": [9.41, 7.81, 1.01], "Si99": [4.15, 9.3, 5.74], "Si100": [8.1, 4.95, 5.23], "Si101": [0.47, 5.53, 5.91], "Si102": [5.34, 4.91, 4.3], "Si103": [8.87, 2.61, 2.54], "Si104": [2.08, 7.7, 7.17], "Si105": [0.91, 1.52, 2.78], "Si106": [9.96, 6.51, 3.39], "Si107": [2.89, 6.87, 4.43], "Si108": [6.92, 9.07, 1.65], "Si109": [1.61, 4.97, 8.63], "Si110": [10.02, 8.13, 5.72], "Si111": [5.72, 8.21, 8.82], "Si112": [1.89, 2.71, 6.55], "Au113": [0.4, 2.73, 7.84]}}, "gap_in_hse06_ev": 4.1, "gap_in_r2scan_ev": 3.12, "levels": [{"charges": "+3/+2", "above_valence_edge_in_hse06_ev": -0.87, "below_conduction_edge_in_hse06_ev": 4.98, "above_valence_edge_in_r2scan_ev": -1.2, "notes_on_hse06": ["Here it lies below the valence edge, so charge +3 is at best metastable."]}, {"charges": "+2/+1", "above_valence_edge_in_hse06_ev": 0.14, "below_conduction_edge_in_hse06_ev": 3.96, "above_valence_edge_in_r2scan_ev": -0.36}, {"charges": "+1/0", "above_valence_edge_in_hse06_ev": 2.15, "below_conduction_edge_in_hse06_ev": 1.95, "above_valence_edge_in_r2scan_ev": 1.21}, {"charges": "0/−1", "above_valence_edge_in_hse06_ev": 0.95, "below_conduction_edge_in_hse06_ev": 3.16, "above_valence_edge_in_r2scan_ev": 0.35}, {"charges": "+1/−1", "above_valence_edge_in_hse06_ev": 1.55, "below_conduction_edge_in_hse06_ev": 2.56, "above_valence_edge_in_r2scan_ev": 0.78}], "vertical_levels": [{"from_charge": "+3", "to_charge": "+2", "above_valence_edge_in_hse06_ev": -0.05, "below_conduction_edge_in_hse06_ev": 4.15, "notes_on_hse06": ["Here it lies within the valence band."]}, {"from_charge": "+2", "to_charge": "+1", "above_valence_edge_in_hse06_ev": 0.89, "below_conduction_edge_in_hse06_ev": 3.21}, {"from_charge": "+1", "to_charge": "+2", "above_valence_edge_in_hse06_ev": -0.58, "below_conduction_edge_in_hse06_ev": 4.69, "notes_on_hse06": ["Here it lies within the valence band."]}, {"from_charge": "0", "to_charge": "+1", "above_valence_edge_in_hse06_ev": -0.22, "below_conduction_edge_in_hse06_ev": 4.32, "notes_on_hse06": ["Here it lies within the valence band."]}, {"from_charge": "0", "to_charge": "−1", "above_valence_edge_in_hse06_ev": 1.78, "below_conduction_edge_in_hse06_ev": 2.32}, {"from_charge": "−1", "to_charge": "0", "above_valence_edge_in_hse06_ev": 0.24, "below_conduction_edge_in_hse06_ev": 3.87}], "u_by_charge_in_hse06_ev": {"+2": 1.01, "+1": 2.01, "0": -1.2}, "gained_by_the_glass_itself_in_hse06_ev": 0.39, "gained_by_the_glass_itself_in_r2scan_ev": 0.34, "states_in_hse06": [{"charge": "+3", "unpaired_electrons": 0, "carriers": "on or beside the defect", "formation_energy_in_r2scan_ev": 2.67, "correction_included_in_hse06_ev": 3.0, "bonds_of_the_added_Au": "N at 2.06, N at 2.08, N at 2.14 Å", "other_minima": [{"uncorrected_energy_over_this_in_hse06_ev": -0.29, "unpaired_electrons": 2, "carriers": "some trapped elsewhere in the film"}, {"uncorrected_energy_over_this_in_hse06_ev": -0.17, "unpaired_electrons": 0, "carriers": "some trapped elsewhere in the film"}], "unpaired_electrons_tried_in_either_method": [0, 2], "starts": {"HSE06": 3, "r²SCAN": 21}, "largest_force_ev_per_angstrom": 0.019, "relaxed_positions_of_atoms_that_moved_over_0.15_angstrom": {"N1": [6.32, 2.22, 5.66], "N4": [9.1, 1.28, 1.7], "N6": [0.55, 3.86, 6.05], "N11": [0.14, 5.28, 8.11], "N26": [0.14, 0.38, 3.8], "N30": [10.72, 2.91, 3.36], "N31": [6.93, 5.43, 3.78], "N44": [8.56, 3.57, 4.46], "N53": [7.72, 5.53, 6.59], "N57": [9.68, 5.79, 4.77], "N58": [7.41, 1.08, 7.88], "N64": [9.32, 1.58, 5.9], "Si75": [6.38, 10.47, 7.4], "Si81": [8.15, 1.35, 9.35], "Si82": [-0.06, 0.56, 5.54], "Si92": [7.63, 1.3, 6.2], "Si95": [9.55, 6.16, 9.12], "Si96": [9.97, 2.93, 4.99], "Si100": [8.11, 5.11, 4.98], "Si101": [0.51, 5.71, 5.67], "Si103": [8.71, 2.8, 2.8], "Si106": [10.02, 6.65, 3.33], "Si109": [1.76, 5.0, 8.72], "Au113": [-0.43, 3.33, 7.81]}}, {"charge": "+2", "unpaired_electrons": 1, "carriers": "on or beside the defect", "lowest_of_the_charges_tried_at_fermi_levels": "below 0.14 eV", "formation_energy_in_r2scan_ev": 1.47, "correction_included_in_hse06_ev": 1.62, "bonds_of_the_added_Au": "N at 2.09, N at 2.19, N at 2.25 Å", "atoms_with_most_spin": [{"atom": "N11", "spin": 0.39, "from_the_added_atom_angstrom": 2.2, "bonds": "Si at 1.77, Si at 1.81, Si at 2.15, Au at 2.25 Å"}, {"atom": "Au113", "spin": 0.33}], "unpaired_electrons_tried_in_either_method": [1], "starts": {"HSE06": 1, "r²SCAN": 16}, "largest_force_ev_per_angstrom": 0.018, "relaxed_positions_of_atoms_that_moved_over_0.15_angstrom": {"N1": [6.32, 2.22, 5.65], "N4": [9.11, 1.24, 1.75], "N6": [0.54, 3.78, 6.04], "N26": [0.23, 0.32, 3.75], "N30": [10.71, 2.89, 3.34], "N31": [6.92, 5.43, 3.79], "N44": [8.58, 3.59, 4.45], "N51": [7.32, 1.81, 3.19], "N53": [7.7, 5.54, 6.59], "N54": [7.04, 10.52, 5.81], "N57": [9.68, 5.82, 4.85], "N58": [7.45, 1.07, 7.86], "N64": [9.27, 1.47, 5.66], "Si75": [6.37, 10.48, 7.41], "Si81": [8.19, 1.36, 9.33], "Si92": [7.65, 1.28, 6.16], "Si96": [9.97, 2.9, 5.0], "Si100": [8.12, 5.11, 4.99], "Si101": [0.48, 5.67, 5.83], "Si103": [8.72, 2.8, 2.81], "Si109": [1.74, 5.03, 8.66], "Au113": [-0.38, 3.23, 7.94]}}, {"charge": "+1", "unpaired_electrons": 0, "carriers": "on or beside the defect", "lowest_of_the_charges_tried_at_fermi_levels": "above 0.14 eV and below 1.55 eV", "formation_energy_in_r2scan_ev": 1.11, "correction_included_in_hse06_ev": 0.61, "bonds_of_the_added_Au": "N at 2.05, N at 2.31, N at 2.44 Å", "unpaired_electrons_tried_in_either_method": [0, 2], "starts": {"HSE06": 1, "r²SCAN": 19}, "largest_force_ev_per_angstrom": 0.019, "relaxed_positions_of_atoms_that_moved_over_0.15_angstrom": {"N1": [6.32, 2.23, 5.65], "N6": [0.55, 3.75, 6.03], "N26": [0.24, 0.3, 3.75], "N30": [10.7, 2.89, 3.33], "N31": [6.92, 5.43, 3.79], "N44": [8.59, 3.6, 4.45], "N51": [7.3, 1.82, 3.18], "N53": [7.69, 5.55, 6.6], "N54": [7.02, 10.52, 5.8], "N57": [9.68, 5.83, 4.88], "N58": [7.44, 1.06, 7.84], "N64": [9.25, 1.45, 5.6], "Si75": [6.37, 10.47, 7.41], "Si92": [7.64, 1.27, 6.15], "Si96": [9.97, 2.9, 5.01], "Si100": [8.12, 5.11, 5.0], "Si103": [8.73, 2.79, 2.83], "Au113": [-0.41, 3.1, 8.03]}}, {"charge": "0", "unpaired_electrons": 1, "carriers": "on or beside the defect", "formation_energy_in_r2scan_ev": 2.31, "bonds_of_the_added_Au": "N at 2.18, N at 2.29, Si at 2.29, Si at 2.46 Å", "atoms_with_most_spin": [{"atom": "Au113", "spin": 0.23}, {"atom": "N11", "spin": 0.19, "from_the_added_atom_angstrom": 2.2, "bonds": "Si at 1.71, Si at 1.73, Au at 2.18 Å"}, {"atom": "Si96", "spin": 0.11, "from_the_added_atom_angstrom": 2.3, "bonds": "N at 1.69, N at 1.70, N at 1.71, Au at 2.29 Å"}], "unpaired_electrons_tried_in_either_method": [1], "starts": {"HSE06": 1, "r²SCAN": 21}, "largest_force_ev_per_angstrom": 0.009, "relaxed_positions_of_atoms_that_moved_over_0.15_angstrom": {"N1": [6.33, 2.16, 5.67], "N4": [9.34, 0.29, 1.85], "N9": [10.29, 8.3, 3.95], "N11": [0.04, 5.31, 8.12], "N19": [9.53, 2.23, 10.45], "N24": [7.86, 9.62, 3.23], "N26": [0.3, 0.41, 3.81], "N30": [10.69, 2.97, 3.07], "N31": [6.97, 5.5, 3.88], "N33": [8.5, 4.98, 9.99], "N36": [1.82, 5.55, 4.38], "N38": [6.78, 9.39, 8.74], "N42": [8.42, 4.04, 1.95], "N44": [8.61, 3.62, 4.88], "N48": [7.08, 2.53, 10.2], "N51": [7.6, 1.83, 3.26], "N53": [7.77, 5.58, 6.68], "N54": [6.98, 10.44, 5.91], "N57": [9.71, 5.84, 4.67], "N58": [7.31, 1.02, 7.97], "N64": [9.2, 1.37, 5.83], "Si68": [9.87, 9.75, 2.96], "Si75": [6.31, 10.41, 7.49], "Si76": [1.31, 4.64, 2.9], "Si78": [8.43, 3.47, 10.92], "Si79": [7.59, 5.52, 2.25], "Si81": [8.22, 1.37, 9.38], "Si84": [10.05, 0.82, 0.42], "Si92": [7.58, 1.17, 6.28], "Si95": [9.55, 6.12, 9.16], "Si96": [9.64, 3.0, 6.06], "Si100": [8.17, 5.24, 5.07], "Si101": [0.56, 5.64, 5.54], "Si103": [8.92, 3.06, 3.27], "Si106": [10.03, 6.75, 3.27], "Au113": [-0.91, 3.35, 8.24]}}, {"charge": "−1", "unpaired_electrons": 0, "carriers": "on or beside the defect", "lowest_of_the_charges_tried_at_fermi_levels": "above 1.55 eV", "formation_energy_in_r2scan_ev": 2.66, "correction_included_in_hse06_ev": -0.27, "bonds_of_the_added_Au": "N at 2.23, Si at 2.25, Si at 2.29, N at 2.34 Å", "unpaired_electrons_tried_in_either_method": [0], "starts": {"HSE06": 1, "r²SCAN": 24}, "largest_force_ev_per_angstrom": 0.038, "relaxed_positions_of_atoms_that_moved_over_0.15_angstrom": {"N1": [6.31, 2.15, 5.66], "N4": [9.34, 0.27, 1.86], "N9": [10.28, 8.3, 3.94], "N11": [0.07, 5.35, 8.12], "N19": [9.57, 2.27, 10.53], "N24": [7.84, 9.62, 3.23], "N26": [0.33, 0.4, 3.8], "N30": [10.68, 2.97, 3.07], "N31": [6.96, 5.51, 3.89], "N33": [8.52, 4.99, 10.01], "N36": [1.81, 5.54, 4.4], "N38": [6.78, 9.39, 8.74], "N42": [8.42, 4.05, 1.97], "N44": [8.59, 3.62, 4.89], "N51": [7.58, 1.83, 3.24], "N53": [7.77, 5.59, 6.68], "N54": [6.95, 10.42, 5.9], "N57": [9.71, 5.83, 4.67], "N58": [7.26, 0.99, 7.95], "N64": [9.16, 1.33, 5.75], "Si68": [9.87, 9.75, 2.94], "Si75": [6.29, 10.4, 7.49], "Si76": [1.3, 4.63, 2.91], "Si78": [8.44, 3.46, 10.94], "Si79": [7.58, 5.52, 2.26], "Si84": [10.03, 0.84, 0.42], "Si92": [7.56, 1.15, 6.27], "Si93": [7.1, 9.16, 4.82], "Si95": [9.57, 6.12, 9.15], "Si96": [9.58, 2.96, 6.13], "Si100": [8.16, 5.23, 5.08], "Si101": [0.54, 5.61, 5.56], "Si103": [8.91, 3.06, 3.28], "Si106": [10.03, 6.75, 3.27], "Au113": [-0.97, 3.38, 8.26]}}]}